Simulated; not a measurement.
{"formula": "Ba3ZrTa4O15", "space_group": "P4/mbm", "property": "band gap", "method": {"name": "HSE06, without phonons or spin–orbit coupling, but for the values that name the coupling", "program": "dft", "known_error": "In our tests on 25 oxides of early transition metals to which it gave 2 to 4 eV, HSE06 missed the measured gap, mostly an edge of absorption, by 0.4 eV on average, and was usually too wide."}, "notes": ["HSE06's band edges were sought on its k-mesh, at points where the ground state's bands lie at or near their edges, and where its own levels pointed to a narrower gap. So a place that symmetry doesn't fix is usually taken from those bands, and is only rough.", "The change that spin–orbit coupling makes to the gap is from HSE06 made self-consistent with it.", "Coordinates of k are in the reciprocal axes of the conventional cell."], "structure": {"cell": {"a": 12.717, "c": 3.997}, "sites": [["Ba", "2a", 0, 0, 0], ["Ba", "4g", 0.1702, 0.6702, 0], ["Zr", "2c", 0, 0.5, 0.5], ["Ta", "8j", 0.0747, 0.2135, 0.5], ["O", "2d", 0, 0.5, 0], ["O", "4h", 0.2832, 0.7832, 0.5], ["O", "8i", 0.0822, 0.2044, 0], ["O", "8j", 0.0105, 0.6646, 0.5], ["O", "8j", 0.0659, 0.8617, 0.5]], "relaxed_in": "r²SCAN", "starting_structure": "a calculated one from the Materials Project"}, "values": {"band_gap_eV": 3.82, "gap_type": "direct", "valence_top_at": "near k = (0.22, 0.11, 0)", "conduction_bottom_at": "near k = (0.22, 0.11, 0)", "least_direct_gap_eV": 3.82, "band_gap_with_spin_orbit_eV": 3.81, "least_direct_gap_with_spin_orbit_eV": 3.81}, "ground_state": {"method": "r²SCAN", "program": "dft", "energy_above_hull_meV_per_atom": 21, "band_gap_eV": 2.75, "band_gap_with_spin_orbit_eV": 2.74, "magnetic_order": "none"}, "notes_on_the_results": {"notes": ["The valence bands are as high at Γ, to within 0.01 eV.", "The remaining notes are on the crystal's structure and ground state.", "The crystal's relaxation began in space group P4bm with 46 atoms in the primitive cell, and ended within 0.03 Å of the higher symmetry of space group P4/mbm."]}, "run_times": {"this_property": ["HSE06 single point with band energies (46 atoms, 20 k-points, bands at 5 k-points): 84 s on 32 vCPUs (AMD EPYC).", "HSE06 single point with band energies (46 atoms, 6 k-points, bands at 1 k-point): 51 s on 16 vCPUs (AMD EPYC).", "HSE06+SOC single point with band energies (46 atoms, 6 k-points, bands at 1 k-point): 4.6 min on 32 vCPUs (AMD EPYC).", "Together these used 3.4 vCPU-hours."]}}